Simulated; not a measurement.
{"step": "CH2N* → CH2* + N*", "face": "RuAl(100)", "about": "Part of a network of reactions for the thermal atomic layer deposition of RuAl on itself. The slab was cut from the crystal at rev-vdW-DF2's lattice (a = 2.993 Å), and is 8.8 Å thick, with its lowest 57% of atoms held and Al outermost. In rev-vdW-DF2 it had the lowest surface energy of 8 endings of 5 low-index faces that aren't polar, each in its smallest cell, at chemical potentials midway between those of the film's equilibria with its two neighbouring solids. In rev-vdW-DF2's tests of this slab with Cl, CO and an adatom, a finer k-mesh than the energies' moved an energy of adsorption by up to 0.02 eV (0.9%), a wider cell (where the site was the same) by 0.02 eV (0.9%), and more held layers by 0.02 eV (1.2%), where the percentages are of those energies' mean size.", "method": "Plane-wave PAW DFT in our DFT code. rev-vdW-DF2 made the structures and vibrations, from starts that learned potentials proposed, and r²SCAN+rVV10, optB88-vdW and RPBE are single points on those structures. optB88-vdW is close kin to rev-vdW-DF2, so their agreement shows little, and RPBE has no dispersion, so it binds large fragments too weakly. A star marks what is adsorbed. Each fragment is alone in its cell on a clean face, where a film that grows is crowded and rough. Energies are electronic, with no zero-point energy unless they say so. The slab is Al48Ru36, with its lowest 48 atoms held, in a cell of 1.07 nm² by 25 Å, with a dipole correction. Its k-mesh is 2×2 shifted for structures and 3×3 for energies, which are extrapolated from a Gaussian smearing of 0.2 eV. Each energy had a search for lower electronic states. rev-vdW-DF2's also tested for a magnet, and the other methods have spin only where it found one. Wavenumbers are with the slab held still, so by the reduced mass the stretch of a bond to one of its atoms is too low, by up to about half where that atom is much the lighter. Reactants and products are each at their lowest found, and apart, from runs that aren't among those timed here. Atoms count as bonded within 1.22 times the sum of their covalent radii plus 0.1 Å, and hollows of different stacking aren't told apart.", "search": "The learned potential PET-MAD began 18 scans and 40 guesses with the bonds half made, and refined the lowest, which it also tried at 24 other places. Another learned potential climbed from 32 copies of the lowest tops. DFT tried 2 of the lowest paths, and a lower one may exist. Moves between sites and conformers are taken to be faster than the step. One calculator jumped between all these structures, which is the likely cause of any warning on its trajectory's energy.", "known_errors": ["Against 15 barriers of small molecules on Ru, Rh, Ir and NiAl, derived from measurements (three are those of functionals that match molecular beams, one of them RPBE), the mean absolute error was 0.41 eV (46% of the mean size) in rev-vdW-DF2, 0.50 (55%) in r²SCAN+rVV10, 0.35 (39%) in optB88-vdW and 0.16 (18%) in RPBE. On average rev-vdW-DF2 put the 7 from the gas 0.56 eV (77%) too low, the 5 splittings on the surface 0.29 eV (31%) too low and the 3 recombinations 0.28 eV (22%) too high. In rev-vdW-DF2, 29 differences between them of over 0.2 eV (0.87 on average) were 58% off, and 86% had the right sign. So rev-vdW-DF2 missed our pass mark (0.2 eV and 25%, with differences under 50% off and 85% right in sign). RPBE met it. Trends between faces are barely tested. No measured case had a halogen, a precursor or a large ligand, or was on Mo or a silicide.", "A random 162 steps were searched again on PET-MAD alone, about three times as hard and from another seed. In rev-vdW-DF2 its top was over 0.1 eV lower (about 14% of a typical barrier) in 24, and that much higher in 11. Only 10 of the lower ones were converged saddles that lead to the products, and those were at most 0.5 eV lower.", "As a test of the program alone, VASP made r²SCAN+rVV10 single points on the same structures for 1099 steps of smaller fragments without spin. Its barriers differed from our DFT code's by a mean 0.004 eV (0.6% of their mean size), and by at most 0.03."], "outcome": "The top is a saddle that was converged on DFT's forces, with a negative curvature along its mode. DFT relaxations from its two sides gave the structures before and after it. Those could stop at 0.05 eV/Å, so either may be a shelf and no true minimum.", "top_above_the_reactants_eV": {"rev-vdW-DF2": 1.71, "r²SCAN+rVV10": 1.86, "optB88-vdW": 1.69, "RPBE": 1.91, "range": "0.22 eV, 12% of their mean size (0.17 eV without RPBE)"}, "reaction_energy_eV": {"rev-vdW-DF2": 0.17, "r²SCAN+rVV10": 0.3, "optB88-vdW": 0.1, "RPBE": 0.27, "range": "0.20 eV, 95% of their mean size (0.20 eV without RPBE)", "signs": "agree"}, "rates": {"about": "By transition-state theory, at kT/h over the highest in free energy of the top and the two sides, with no tunnelling, diffusion or count of equivalent paths. Where two fragments meet, a constant is per site, and is to be multiplied by both coverages. The adsorbate's atoms vibrate harmonically on a rigid slab, with imaginary modes and those under 50 cm⁻¹ raised to that, which understates the entropy of what is loosely bound.", "°C": [200, 300, 400], "forward": {"rev-vdW-DF2_zero_point_change_to_the_top_eV": -0.11, "rev-vdW-DF2_prefactor_over_the_top_at_300_°C_per_s": "3.2e+12", "log10_rate_constant_per_s": {"rev-vdW-DF2": [-4.6, -1.6, 0.6], "r²SCAN+rVV10": [-6.2, -2.9, -0.6], "optB88-vdW": [-4.4, -1.4, 0.7], "RPBE": [-6.7, -3.3, -0.9], "range": [2.3, 1.9, 1.6], "range_without_RPBE": [1.8, 1.5, 1.3]}}, "backward": {"rev-vdW-DF2_zero_point_change_to_the_top_eV": -0.01, "rev-vdW-DF2_prefactor_over_the_top_at_300_°C_per_s": "8.8e+12", "log10_rate_constant_per_s": {"rev-vdW-DF2": [-3.4, -0.5, 1.5], "r²SCAN+rVV10": [-3.6, -0.7, 1.3], "optB88-vdW": [-3.9, -0.9, 1.2], "RPBE": [-4.4, -1.3, 0.8], "range": [1.0, 0.8, 0.7], "range_without_RPBE": [0.5, 0.4, 0.3]}}}, "in_rev-vdW-DF2": {"apart": {"CH2N*": "N to 2 Al", "CH2*": "C to 2 Al", "N*": "N to 4 Al and 1 Ru"}, "along_the_path": {"before": {"eV_against_the_top_on_the_structures_mesh": -1.61, "parting_C1–N4_Å": 1.48, "bonded": "C to 1 Al; N to 2 Al and 1 Ru"}, "top": {"eV_against_the_top_on_the_structures_mesh": 0.0, "parting_C1–N4_Å": 2.26, "bonded": "C to 2 Al; N to 3 Al and 1 Ru"}, "after": {"eV_against_the_top_on_the_structures_mesh": -0.73, "parting_C1–N4_Å": 2.75, "bonded": "C to 2 Al; N to 3 Al and 1 Ru"}}, "at_the_top": {"bonds_to_the_slab_Å": {"C1–Al(s)": [1.99, 2.49], "N4–Al(s)": [1.9, 1.94, 2.17], "N4–Ru(s)": [2.25]}, "own_bonds_Å": {"C1–H2": 1.1, "C1–H3": 1.11}, "bader_charge_e": -2.66, "bader_charges_e": {"C1": -0.86, "H2": 0.02, "H3": -0.02, "N4": -1.81}, "work_function_eV": {"clean": 3.36, "with_it": 3.73}, "d_band_centre_of_the_bonded_atoms_when_clean_eV": -1.24, "largest_move_of_a_slab_atom_Å": 0.33, "wavenumbers_cm-1": "367i 156 263 320 486 504 582 645 800 1332 2918 3037", "structure_Å": "C1 0.00 0.00 1.92; H2 -0.71 0.27 2.71; H3 1.03 0.04 2.33; N4 -1.18 1.53 0.75; Al(s) -0.46 -0.89 0.21; Al(s) 0.91 1.53 0.18; Ru(s) -0.91 1.19 -1.46; Al(s) -2.86 0.80 0.10; Al(s) -1.31 3.30 0.07"}}, "run_times": ["a search for a fragment's poses with the learned potential PET-MAD (88 atoms): 190 s on 16 vCPUs (AMD EPYC).", "a search for a step's saddles with the learned potential PET-MAD (88 atoms): 847 s on 16 vCPUs (AMD EPYC).", "rev-vdW-DF2 search for a saddle and its ends in our DFT code, with the learned potential PET-MAD choosing the steps (88 atoms): 990 s on 16 vCPUs (Intel Xeon).", "rev-vdW-DF2 relaxation of a slab in our DFT code (84 atoms): 28 s on 16 vCPUs (AMD EPYC).", "rev-vdW-DF2 single point on a slab in our DFT code, with a search for lower electronic states, 3 runs (84 to 88 atoms): 19 to 299 s each on 16 vCPUs (AMD EPYC, Intel Xeon).", "r²SCAN+rVV10 single point on a slab in our DFT code, with a search for lower electronic states, 2 runs (84 to 88 atoms): 89 to 147 s each on 16 vCPUs (AMD EPYC).", "optB88-vdW single point on a slab in our DFT code, with a search for lower electronic states, 2 runs (84 to 88 atoms): 42 to 60 s each on 16 vCPUs (AMD EPYC).", "RPBE single point on a slab in our DFT code, with a search for lower electronic states, 2 runs (84 to 88 atoms): 21 to 48 s each on 16 vCPUs (AMD EPYC).", "searches for saddles and their ends with a learned potential, and not DFT (88 atoms): 10 s on one shared H100.", "rev-vdW-DF2 force constants of an adsorbate by finite differences in our DFT code (88 atoms): 374 s on 16 vCPUs (AMD EPYC)."]}